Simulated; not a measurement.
{"formula": "CsV2O5", "space_group": "P2_1/c", "property": "band gap", "method": {"name": "HSE06, without phonons or spin–orbit coupling", "program": "dft", "known_error": "In our tests on seven magnetic oxides of Ti or V, HSE06's gap was 0.9 to 2.2 eV wider than the measured one."}, "notes": ["Whether the gap is direct is judged in the zone of the magnetic cell, which is twice as large as the crystal's primitive cell and folds its bands.", "Excitations within a partly filled d shell can absorb light far below this gap.", "The remaining notes are on the crystal's structure and ground state.", "r²SCAN+U can choose the wrong magnetic order, or give one to a crystal that really has none.", "A U can give moments to a compound with one d electron that really has none, as it does the metal SrVO₃, and VO₂, whose ions really pair."], "structure": {"cell": {"a": 7.206, "b": 9.827, "c": 7.8, "beta": 90.81}, "sites": [["Cs", "4e", 0.1064, 0.1242, 0.2276], ["V", "4e", 0.3775, 0.7054, 0.5116], ["V", "4e", 0.385, 0.0234, 0.6641], ["O", "4e", 0.169, 0.6799, 0.5832], ["O", "4e", 0.1782, 0.077, 0.6192], ["O", "4e", 0.3878, 0.6294, 0.3127], ["O", "4e", 0.4316, 0.6141, 0.9793], ["O", "4e", 0.4567, 0.1327, 0.859]], "relaxed_in": "r²SCAN+U (U = 1 eV on V)", "starting_structure": "a calculated one from the Materials Project"}, "values": {"band_gap_eV": 3.27, "gap_type": "direct", "least_direct_gap_eV": 3.27, "sizes_of_the_largest_moments_within_atomic_spheres_μB": {"V": 0.68}}, "ground_state": {"method": "r²SCAN+U", "program": "dft", "energy_above_hull_meV_per_atom": 0, "band_gap_eV": 1.92, "magnetic_order": "antiferromagnetic"}, "run_times": {"this_property": ["HSE06 single point with band energies (64 atoms, 6 k-points, bands at 2 k-points, spin-polarised): 3.2 min on 32 vCPUs (AMD EPYC)."]}}